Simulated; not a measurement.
{"formula": "V3CrPt12", "space_group": "P4/mmm", "property": "electric field gradients and quadrupole couplings", "method": {"name": "r²SCAN", "program": "dft", "known_error": "These runs use the DFT code's usual PAW data, as the ground state did."}, "notes": ["The gradients are for atoms at rest. Vzz is the tensor's principal value of largest size. A coupling is the size of eQVzz/h, for the isotope's tabulated quadrupole moment Q (Stone, IAEA, INDC(NDS)-0833, 2021). A site's number counts its element's sites in the structure's order.", "Spin–orbit coupling is left out, which can move the gradients at and beside Pt. In our tests it moved some heavy elements' by next to nothing, and Bi's in Bi₂Se₃ by over half.", "The gradients are those of the magnetic state, whose order, uneven filling of the orbitals or slight distortion can give a site a gradient or an asymmetry that the structure's symmetry forbids. Where it makes a site's atoms differ, the largest is given. An NQR line leaves out the hyperfine field of that order, which would split it.", "The remaining notes are on the crystal's structure and ground state.", "r²SCAN can give a metal moments that are too large, or that the real one lacks, and can choose the wrong order."], "caution": "Some of these results are doubtful; see the notes after them.", "structure": {"cell": {"a": 3.895, "c": 15.597}, "sites": [["V", "1a", 0, 0, 0], ["V", "2g", 0, 0, 0.2525], ["Cr", "1b", 0, 0, 0.5], ["Pt", "1c", 0.5, 0.5, 0], ["Pt", "1d", 0.5, 0.5, 0.5], ["Pt", "2h", 0.5, 0.5, 0.2489], ["Pt", "4i", 0, 0.5, 0.1247], ["Pt", "4i", 0, 0.5, 0.3726]], "relaxed_in": "r²SCAN", "starting_structure": "a calculated one from the Alexandria database"}, "values": {"sites": {"V1": {"Vzz_1e21_V_per_m2": 0.45, "asymmetry": 0.0, "isotope": "51V", "quadrupole_coupling_size_MHz": 0.569, "highest_NQR_line_MHz": 0.122}, "V2": {"Vzz_1e21_V_per_m2": -1.61, "asymmetry": 0.0, "isotope": "51V", "quadrupole_coupling_size_MHz": 2.02, "highest_NQR_line_MHz": 0.432}, "Cr": {"Vzz_1e21_V_per_m2": -1.15, "asymmetry": 0.0, "isotope": "53Cr", "quadrupole_coupling_size_MHz": 4.16, "highest_NQR_line_MHz": 2.08}, "Pt1": {"Vzz_1e21_V_per_m2": -3.06, "asymmetry": 0.0, "Vzz_axis": "along c"}, "Pt2": {"Vzz_1e21_V_per_m2": -3.78, "asymmetry": 0.0, "Vzz_axis": "along c"}, "Pt3": {"Vzz_1e21_V_per_m2": -5.08, "asymmetry": 0.0, "Vzz_axis": "along c"}, "Pt4": {"Vzz_1e21_V_per_m2": -3.64, "asymmetry": 0.18, "Vzz_axis": "at right angles to c"}, "Pt5": {"Vzz_1e21_V_per_m2": -4.0, "asymmetry": 0.14, "Vzz_axis": "at right angles to c"}}}, "ground_state": {"method": "r²SCAN", "program": "dft", "energy_above_hull_meV_per_atom": 0, "magnetic_order": "ferromagnetic"}, "notes_on_the_results": {"notes": ["At Pt1, a coarser mesh of k-points changes the gradient by 7%.", "At Pt2, a coarser mesh of k-points changes the gradient by 7%.", "At Pt4, a coarser mesh of k-points changes the gradient by 7%.", "At Pt5, a coarser mesh of k-points changes the gradient by 9%.", "By Löwdin's projections in the DFT code, Pt2's d orbitals hold 8.97 electrons, and dxy + dx²−y² − (dxz + dyz)/2 − dz² is +0.06, with z along the axis of Vzz; Pt3's d orbitals hold 8.93 electrons, and dxy + dx²−y² − (dxz + dyz)/2 − dz² is +0.03, with z along the axis of Vzz; Pt5's d orbitals hold 8.95 electrons, and dxy + dx²−y² − (dxz + dyz)/2 − dz² is +0.04, with z along the axis of Vzz. These counts move charge from anions to cations, so they compare only between sites with like neighbours, and to about 0.03 electron. A positive imbalance makes Vzz more positive, but uneven p orbitals, which aren't counted, often outweigh it.", "The gradient at Pt1, Pt2, Pt3, Pt4 and Pt5 is what is left of large parts that cancel.", "At V1, V2 and Cr, a coarser mesh of k-points may change the gradient by up to a quarter, or by 0.04 × 10²¹ V/m² where it is small.", "We haven't compared a gradient at Pt1, Pt2, Pt3, Pt4 and Pt5 with measurement, so the known error doesn't cover it."]}, "run_times": {"this_property": ["r²SCAN single point with electric field gradients (16 atoms, 768 k-points, spin-polarised): 74 s on 16 vCPUs (Intel Xeon).", "r²SCAN single point with electric field gradients on a coarser k-mesh as a check (16 atoms, 392 k-points, spin-polarised): 2.7 min on 4 vCPUs (Intel Xeon).", "r²SCAN single point (16 atoms, 864 k-points, spin-polarised): 98 s on 16 vCPUs (Intel Xeon).", "Together these used 57 vCPU-minutes."]}}